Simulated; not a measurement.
{"material": "amorphous In₂O₃ on Si", "family": "amorphous insulators on silicon, germanium and other cubic channels", "design": {"channel": "Si", "host": "In", "guest": null, "share": 0.2, "nitrogen": 0}, "what": "one periodic stack of amorphous In₂O₃ and Si(001), with two interfaces", "formula": "In52O94Si88", "method": "A stack is periodic, with two abrupt interfaces on Si(001), and has no native oxide, interlayer, hydrogen or fixed charge. The insulator has just enough extra anions to take the electrons of the faces' cut bonds. The insulator was melted and quenched between the faces by the learned potential PET-MAD, with every mass set to 25 u, under restraints that keep the channel whole, its back bonds free of anions, the anions apart and the film unpolarised. Then r²SCAN relaxed it for up to about eight steps at one k-point, with the channel's inner planes held, and lined up the two sides by the potentials at their atoms. The insulator's edges are medians over 6 cells of the glass alone, which PET-MAD quenched and r²SCAN relaxed. They are from PBE0 with 1/ε∞ of exact exchange, in one snapshot of PET-MAD's zero-point and 300 K vibrations. The channel's edges are HSE06's at r²SCAN's lattice, with the valence edge raised as spin–orbit coupling raises r²SCAN's. The code is our DFT code, but for the channel's lattice and spin–orbit shift and the glass's ε∞, which are VASP's.", "check_against_measurements": {"summary": "This method failed its check, against internal photoemission from one group on 12 channels and photoemission from seven groups on silicon. Between channels, a change in the insulator's conduction edge over the channel's valence edge was 0.68 eV off (root mean square), where 0.5 was allowed and predicting no change gives 0.70. A change of insulator was 0.69 eV off for electrons, against 0.64, and 0.87 for holes, against 0.92. Without silica, both were about twice as far off as predicting no change. Against internal photoemission, the conduction edges of insulators other than silica lay 0.5 eV too low on silicon, on average, and 0.5 eV too high on germanium. Barriers for holes were 0.7 eV too high on average, and Al₂O₃'s and HfO₂'s on silicon 0.9 to 2.3 eV too high. Nine of the alloy channels weren't compared, SiGe among them. The channel's gap, which the barrier for electrons subtracts, is unchecked, as are the density, the permittivity and the bonds.", "properties": {}}, "caveats": ["The potential feels no long-range field, and it sets where the ions near the interface end up, and so the interface's dipole. Melting eight pairs again in r²SCAN moved their mean barriers by up to 0.7 eV, and the standard errors leave that out.", "A stack has a gap if r²SCAN gives it over 0.3 eV at its one k-point. The others are averaged in, and the mean is unsound if they are the majority.", "By our own rule, a cell is partly crystallised if its cations' strongest Bragg peak is over half a perfect crystal's. Glassy ones have 0.15 to 0.4 of it, and some lie between.", "The hybrid's gaps of these glasses can miss those of real films by about 2 eV either way. Silica's is 9.9 eV against a measured 8.9 (Afanas'ev and Stesmans, 2000)."], "this_stack": {"electron_barrier_ev": null, "hole_barrier_ev": null, "r2scan_gap_at_one_k_point_ev": 0.042}, "mean_of_all_stacks": {"electron_barrier_ev": null, "hole_barrier_ev": null, "percent_with_a_gap": 20.0}, "partly_crystallised": false, "strongest_bragg_peak_of_the_cations": 0.362, "mean_atom_of_the_channel_faces": {"bonds_to_insulator_anions": 2.125, "bonds_to_insulator_cations": 0.062, "bonds_along_the_face": 0.0, "share_with_under_four_bonds": 0.0}, "largest_force_left_ev_angstrom": 0.055, "quench_ps": 14.7, "structure_from_learned_potential": {"lattice_angstrom": [[10.88, 0.0, 0.0], [0.0, 10.88, 0.0], [0.0, 0.0, 32.729]], "sites_fractional": [["Si", 0.9927, 0.9783, 0.4182], ["Si", 0.2617, 0.2888, 0.409], ["Si", 0.0085, 0.5409, 0.4154], ["Si", 0.2376, 0.7284, 0.4207], ["Si", 0.5005, 0.0309, 0.415], ["Si", 0.7294, 0.2156, 0.4206], ["Si", 0.4811, 0.477, 0.4141], ["Si", 0.7708, 0.7839, 0.4222], ["Si", 0.1132, 0.3929, 0.3725], ["Si", 0.3711, 0.1382, 0.3707], ["Si", 0.1332, 0.8722, 0.3758], ["Si", 0.3754, 0.6252, 0.3751], ["Si", 0.6309, 0.3683, 0.3766], ["Si", 0.8773, 0.1203, 0.3769], ["Si", 0.6192, 0.8808, 0.3788], ["Si", 0.867, 0.6412, 0.3745], ["Si", 0.9973, 0.2502, 0.334], ["Si", 0.2499, 0.0008, 0.3327], ["Si", 0.0023, 0.7548, 0.3327], ["Si", 0.2506, 0.5048, 0.3317], ["Si", 0.5053, 0.2552, 0.3313], ["Si", 0.7494, 0.9986, 0.3341], ["Si", 0.5017, 0.7521, 0.3346], ["Si", 0.7501, 0.5014, 0.3345], ["Si", 0.125, 0.125, 0.2909], ["Si", 0.375, 0.375, 0.2909], ["Si", 0.125, 0.625, 0.2909], ["Si", 0.375, 0.875, 0.2909], ["Si", 0.625, 0.125, 0.2909], ["Si", 0.875, 0.375, 0.2909], ["Si", 0.625, 0.625, 0.2909], ["Si", 0.875, 0.875, 0.2909], ["Si", 0.0, 0.0, 0.2493], ["Si", 0.25, 0.25, 0.2493], ["Si", 0.0, 0.5, 0.2493], ["Si", 0.25, 0.75, 0.2493], ["Si", 0.5, 0.0, 0.2493], ["Si", 0.75, 0.25, 0.2493], ["Si", 0.5, 0.5, 0.2493], ["Si", 0.75, 0.75, 0.2493], ["Si", 0.125, 0.375, 0.2078], ["Si", 0.375, 0.125, 0.2078], ["Si", 0.125, 0.875, 0.2078], ["Si", 0.375, 0.625, 0.2078], ["Si", 0.625, 0.375, 0.2078], ["Si", 0.875, 0.125, 0.2078], ["Si", 0.625, 0.875, 0.2078], ["Si", 0.875, 0.625, 0.2078], ["Si", 0.0, 0.25, 0.1662], ["Si", 0.25, 0.0, 0.1662], ["Si", 0.0, 0.75, 0.1662], ["Si", 0.25, 0.5, 0.1662], ["Si", 0.5, 0.25, 0.1662], ["Si", 0.75, 0.0, 0.1662], ["Si", 0.5, 0.75, 0.1662], ["Si", 0.75, 0.5, 0.1662], ["Si", 0.125, 0.125, 0.1247], ["Si", 0.375, 0.375, 0.1247], ["Si", 0.125, 0.625, 0.1247], ["Si", 0.375, 0.875, 0.1247], ["Si", 0.625, 0.125, 0.1247], ["Si", 0.875, 0.375, 0.1247], ["Si", 0.625, 0.625, 0.1247], ["Si", 0.875, 0.875, 0.1247], ["Si", 0.0029, 0.9947, 0.0828], ["Si", 0.256, 0.242, 0.0809], ["Si", 0.9964, 0.5037, 0.0838], ["Si", 0.2515, 0.75, 0.0814], ["Si", 0.4973, 0.999, 0.0797], ["Si", 0.7459, 0.2535, 0.0849], ["Si", 0.5016, 0.4999, 0.0804], ["Si", 0.7477, 0.7511, 0.08], ["Si", 0.1206, 0.3703, 0.0461], ["Si", 0.3766, 0.1209, 0.0318], ["Si", 0.1324, 0.8789, 0.0392], ["Si", 0.3735, 0.6214, 0.0379], ["Si", 0.6332, 0.3744, 0.0386], ["Si", 0.861, 0.1169, 0.0466], ["Si", 0.6145, 0.8676, 0.0367], ["Si", 0.8788, 0.6279, 0.0381], ["Si", 0.9769, 0.2555, 0.0095], ["Si", 0.3108, 0.9964, 0.9716], ["Si", 0.0339, 0.7284, 0.9979], ["Si", 0.2194, 0.5027, 0.0005], ["Si", 0.5341, 0.2375, 0.9917], ["Si", 0.7262, 0.0184, 0.9994], ["Si", 0.4821, 0.7504, 0.9852], ["Si", 0.7866, 0.4736, 0.996], ["O", 0.7078, 0.2157, 0.7638], ["O", 0.0314, 0.2777, 0.6499], ["O", 0.853, 0.2725, 0.9012], ["O", 0.2284, 0.968, 0.5296], ["O", 0.5524, 0.9517, 0.7908], ["O", 0.3369, 0.1901, 0.5101], ["In", 0.378, 0.585, 0.7464], ["In", 0.8385, 0.1963, 0.5212], ["In", 0.4176, 0.8255, 0.8105], ["O", 0.3812, 0.0814, 0.9376], ["O", 0.5516, 0.2061, 0.6922], ["O", 0.2148, 0.3156, 0.5702], ["O", 0.5457, 0.9603, 0.5236], ["In", 0.3584, 0.4373, 0.6519], ["O", 0.9649, 0.5011, 0.7858], ["In", 0.2659, 0.0738, 0.8874], ["O", 0.5369, 0.5327, 0.4552], ["In", 0.6266, 0.1107, 0.812], ["O", 0.6332, 0.127, 0.9829], ["In", 0.206, 0.3406, 0.5064], ["O", 0.2984, 0.2577, 0.651], ["O", 0.215, 0.4146, 0.7982], ["In", 0.704, 0.0962, 0.7047], ["O", 0.5857, 0.9243, 0.7028], ["O", 0.4412, 0.6297, 0.9531], ["In", 0.4071, 0.4556, 0.9265], ["O", 0.0021, 0.52, 0.5809], ["O", 0.7662, 0.7259, 0.7024], ["In", 0.709, 0.862, 0.5303], ["O", 0.4659, 0.2118, 0.7759], ["In", 0.9125, 0.1174, 0.6323], ["O", 0.0652, 0.0731, 0.5891], ["O", 0.8181, 0.9767, 0.7388], ["O", 0.1829, 0.9702, 0.9432], ["O", 0.4315, 0.1458, 0.5882], ["O", 0.2976, 0.8909, 0.8673], ["In", 0.0309, 0.3353, 0.9247], ["O", 0.7803, 0.2223, 0.6637], ["In", 0.3957, 0.8347, 0.513], ["O", 0.5219, 0.7316, 0.8558], ["In", 0.2508, 0.1263, 0.5725], ["O", 0.3301, 0.7255, 0.5606], ["In", 0.6797, 0.3498, 0.8962], ["O", 0.6565, 0.2642, 0.5376], ["In", 0.6126, 0.5946, 0.8187], ["O", 0.0054, 0.3041, 0.52], ["In", 0.0365, 0.3313, 0.5887], ["O", 0.5466, 0.7002, 0.6452], ["O", 0.5711, 0.5069, 0.8876], ["In", 0.1038, 0.4028, 0.7447], ["In", 0.9744, 0.0946, 0.7573], ["In", 0.8769, 0.3765, 0.6802], ["O", 0.8518, 0.9989, 0.529], ["O", 0.3692, 0.3809, 0.4272], ["O", 0.0597, 0.0104, 0.4615], ["O", 0.5781, 0.2412, 0.8554], ["O", 0.7949, 0.2519, 0.4621], ["In", 0.1305, 0.2824, 0.833], ["O", 0.8111, 0.6988, 0.8762], ["O", 0.7818, 0.7213, 0.7925], ["In", 0.1621, 0.1675, 0.684], ["In", 0.9146, 0.5629, 0.8463], ["O", 0.7972, 0.9705, 0.6508], ["O", 0.7735, 0.0173, 0.8405], ["In", 0.1327, 0.8067, 0.7829], ["O", 0.9569, 0.2174, 0.813], ["O", 0.7328, 0.7486, 0.4699], ["In", 0.404, 0.7693, 0.9052], ["O", 0.0541, 0.4486, 0.8718], ["In", 0.0334, 0.9335, 0.5439], ["In", 0.242, 0.0593, 0.4717], ["In", 0.3977, 0.8733, 0.6925], ["O", 0.7536, 0.4571, 0.8321], ["In", 0.5655, 0.3405, 0.7377], ["In", 0.6592, 0.5847, 0.4961], ["In", 0.9937, 0.9886, 0.9546], ["O", 0.289, 0.1634, 0.831], ["O", 0.0431, 0.7184, 0.8391], ["O", 0.2774, 0.6733, 0.7982], ["In", 0.832, 0.3508, 0.7833], ["O", 0.4109, 0.9898, 0.4524], ["O", 0.4956, 0.4633, 0.7874], ["In", 0.1405, 0.6403, 0.6793], ["O", 0.5176, 0.4606, 0.6042], ["In", 0.6535, 0.576, 0.6785], ["In", 0.6701, 0.6568, 0.9155], ["In", 0.1701, 0.6257, 0.5678], ["In", 0.8826, 0.6227, 0.7428], ["O", 0.9963, 0.5171, 0.7002], ["In", 0.1133, 0.8022, 0.8956], ["O", 0.5596, 0.7114, 0.5314], ["O", 0.8549, 0.2562, 0.5849], ["O", 0.1889, 0.2376, 0.4493], ["O", 0.6116, 0.1229, 0.4313], ["O", 0.241, 0.4212, 0.9589], ["In", 0.4223, 0.323, 0.827], ["O", 0.8102, 0.9758, 0.9617], ["O", 0.7431, 0.785, 0.5883], ["O", 0.5263, 0.7041, 0.7676], ["O", 0.0999, 0.1863, 0.8878], ["O", 0.7446, 0.5103, 0.9499], ["O", 0.0115, 0.9492, 0.7989], ["In", 0.6699, 0.837, 0.7532], ["O", 0.3707, 0.8532, 0.9714], ["O", 0.0163, 0.0425, 0.6897], ["In", 0.64, 0.8674, 0.639], ["O", 0.3218, 0.4098, 0.872], ["O", 0.3173, 0.0486, 0.6986], ["In", 0.698, 0.3876, 0.5869], ["O", 0.9833, 0.9467, 0.8884], ["O", 0.4923, 0.4833, 0.6985], ["O", 0.0045, 0.7859, 0.9527], ["O", 0.7764, 0.5127, 0.538], ["O", 0.1208, 0.6101, 0.9875], ["O", 0.0053, 0.746, 0.6464], ["O", 0.2907, 0.7758, 0.4633], ["O", 0.2471, 0.5746, 0.626], ["O", 0.1227, 0.6324, 0.4274], ["In", 0.5138, 0.1472, 0.5319], ["O", 0.0164, 0.7478, 0.554], ["In", 0.8718, 0.8508, 0.8362], ["In", 0.4803, 0.6444, 0.5886], ["O", 0.7417, 0.4622, 0.7269], ["O", 0.2917, 0.9125, 0.7716], ["In", 0.3201, 0.0972, 0.7653], ["O", 0.1568, 0.5226, 0.5121], ["O", 0.0315, 0.7515, 0.7317], ["O", 0.2419, 0.6622, 0.898], ["O", 0.8805, 0.8837, 0.4293], ["O", 0.5257, 0.3159, 0.9485], ["O", 0.2999, 0.7228, 0.706], ["In", 0.8895, 0.6663, 0.6027], ["In", 0.9611, 0.4962, 0.515], ["O", 0.2455, 0.4819, 0.7102], ["O", 0.9454, 0.2848, 0.7344], ["O", 0.8979, 0.3694, 0.9856], ["O", 0.4592, 0.9369, 0.6341], ["In", 0.2151, 0.5557, 0.8456], ["O", 0.1599, 0.1946, 0.7489], ["O", 0.0327, 0.1854, 0.9687], ["In", 0.912, 0.1188, 0.8673], ["In", 0.4404, 0.1243, 0.651], ["In", 0.923, 0.8671, 0.6902], ["O", 0.5824, 0.7953, 0.9469], ["O", 0.9245, 0.5074, 0.4542], ["O", 0.7821, 0.505, 0.634]]}, "structure_after_r2scan": {"lattice_angstrom": [[10.88, 0.0, 0.0], [0.0, 10.88, 0.0], [0.0, 0.0, 32.729]], "sites_fractional": [["Si", 0.9918, 0.9739, 0.4193], ["Si", 0.2605, 0.2807, 0.4092], ["Si", 0.0067, 0.5382, 0.4155], ["Si", 0.2343, 0.7252, 0.4205], ["Si", 0.5042, 0.0288, 0.4144], ["Si", 0.7297, 0.215, 0.4206], ["Si", 0.4775, 0.4708, 0.4153], ["Si", 0.7705, 0.7804, 0.4203], ["Si", 0.1127, 0.3888, 0.3736], ["Si", 0.372, 0.1346, 0.3704], ["Si", 0.1319, 0.8707, 0.3759], ["Si", 0.3746, 0.6223, 0.376], ["Si", 0.6298, 0.3673, 0.377], ["Si", 0.8784, 0.1196, 0.3777], ["Si", 0.6201, 0.8789, 0.378], ["Si", 0.8668, 0.6378, 0.3738], ["Si", 0.997, 0.2492, 0.3341], ["Si", 0.2492, 0.9992, 0.3327], ["Si", 0.0014, 0.7534, 0.3326], ["Si", 0.249, 0.5027, 0.3325], ["Si", 0.5048, 0.2544, 0.3315], ["Si", 0.7507, 0.9986, 0.3343], ["Si", 0.5003, 0.7499, 0.3347], ["Si", 0.7485, 0.4995, 0.3342], ["Si", 0.125, 0.125, 0.2909], ["Si", 0.375, 0.375, 0.2909], ["Si", 0.125, 0.625, 0.2909], ["Si", 0.375, 0.875, 0.2909], ["Si", 0.625, 0.125, 0.2909], ["Si", 0.875, 0.375, 0.2909], ["Si", 0.625, 0.625, 0.2909], ["Si", 0.875, 0.875, 0.2909], ["Si", 0.0, 0.0, 0.2493], ["Si", 0.25, 0.25, 0.2493], ["Si", 0.0, 0.5, 0.2493], ["Si", 0.25, 0.75, 0.2493], ["Si", 0.5, 0.0, 0.2493], ["Si", 0.75, 0.25, 0.2493], ["Si", 0.5, 0.5, 0.2493], ["Si", 0.75, 0.75, 0.2493], ["Si", 0.125, 0.375, 0.2078], ["Si", 0.375, 0.125, 0.2078], ["Si", 0.125, 0.875, 0.2078], ["Si", 0.375, 0.625, 0.2078], ["Si", 0.625, 0.375, 0.2078], ["Si", 0.875, 0.125, 0.2078], ["Si", 0.625, 0.875, 0.2078], ["Si", 0.875, 0.625, 0.2078], ["Si", 0.0, 0.25, 0.1662], ["Si", 0.25, 0.0, 0.1662], ["Si", 0.0, 0.75, 0.1662], ["Si", 0.25, 0.5, 0.1662], ["Si", 0.5, 0.25, 0.1662], ["Si", 0.75, 0.0, 0.1662], ["Si", 0.5, 0.75, 0.1662], ["Si", 0.75, 0.5, 0.1662], ["Si", 0.125, 0.125, 0.1247], ["Si", 0.375, 0.375, 0.1247], ["Si", 0.125, 0.625, 0.1247], ["Si", 0.375, 0.875, 0.1247], ["Si", 0.625, 0.125, 0.1247], ["Si", 0.875, 0.375, 0.1247], ["Si", 0.625, 0.625, 0.1247], ["Si", 0.875, 0.875, 0.1247], ["Si", 0.002, 0.9968, 0.0838], ["Si", 0.2578, 0.2401, 0.0814], ["Si", 0.9984, 0.5026, 0.0842], ["Si", 0.2559, 0.7475, 0.0825], ["Si", 0.4991, 0.9981, 0.0795], ["Si", 0.7457, 0.2542, 0.0853], ["Si", 0.5032, 0.4994, 0.0812], ["Si", 0.7498, 0.7507, 0.0805], ["Si", 0.1254, 0.3706, 0.0473], ["Si", 0.3808, 0.1227, 0.032], ["Si", 0.1285, 0.8726, 0.0429], ["Si", 0.3801, 0.6239, 0.0391], ["Si", 0.6344, 0.3761, 0.0389], ["Si", 0.8638, 0.12, 0.0477], ["Si", 0.6209, 0.8689, 0.0369], ["Si", 0.8821, 0.6283, 0.0388], ["Si", 0.9813, 0.2572, 0.0113], ["Si", 0.3223, 0.9971, 0.9727], ["Si", 0.0403, 0.7236, 0.9991], ["Si", 0.2306, 0.5028, 0.0041], ["Si", 0.5395, 0.2373, 0.9925], ["Si", 0.7332, 0.0205, 0.0011], ["Si", 0.4919, 0.7526, 0.9869], ["Si", 0.7894, 0.4747, 0.9978], ["O", 0.7077, 0.2007, 0.7648], ["O", 0.0335, 0.2581, 0.6494], ["O", 0.842, 0.2558, 0.902], ["O", 0.2311, 0.9516, 0.5286], ["O", 0.554, 0.9385, 0.7899], ["O", 0.3364, 0.1748, 0.5098], ["In", 0.3814, 0.5737, 0.7467], ["In", 0.8381, 0.185, 0.5201], ["In", 0.4203, 0.8119, 0.8103], ["O", 0.3926, 0.073, 0.9366], ["O", 0.5545, 0.191, 0.6934], ["O", 0.2143, 0.2967, 0.5705], ["O", 0.5434, 0.9463, 0.5255], ["In", 0.3617, 0.4279, 0.6514], ["O", 0.966, 0.4854, 0.7869], ["In", 0.2651, 0.0691, 0.8895], ["O", 0.5309, 0.5208, 0.4576], ["In", 0.6238, 0.098, 0.8127], ["O", 0.6394, 0.1273, 0.984], ["In", 0.2071, 0.3247, 0.5064], ["O", 0.3051, 0.2487, 0.6555], ["O", 0.2133, 0.4024, 0.8002], ["In", 0.706, 0.0795, 0.7053], ["O", 0.59, 0.9075, 0.7014], ["O", 0.4558, 0.6286, 0.9551], ["In", 0.4111, 0.4579, 0.9273], ["O", 0.005, 0.507, 0.5805], ["O", 0.768, 0.7091, 0.7036], ["In", 0.7084, 0.8495, 0.5283], ["O", 0.4639, 0.1997, 0.7761], ["In", 0.9152, 0.0999, 0.6303], ["O", 0.0646, 0.053, 0.5874], ["O", 0.8197, 0.9599, 0.7393], ["O", 0.1881, 0.9769, 0.949], ["O", 0.4292, 0.1382, 0.5881], ["O", 0.2908, 0.8835, 0.8724], ["In", 0.0111, 0.3235, 0.9249], ["O", 0.7857, 0.2014, 0.6644], ["In", 0.3964, 0.8199, 0.5133], ["O", 0.5224, 0.7259, 0.857], ["In", 0.2502, 0.1074, 0.5712], ["O", 0.3362, 0.7103, 0.5617], ["In", 0.6717, 0.3378, 0.8961], ["O", 0.6565, 0.2487, 0.538], ["In", 0.6108, 0.58, 0.821], ["O", 0.0062, 0.2925, 0.5197], ["In", 0.0367, 0.3183, 0.5883], ["O", 0.5474, 0.6911, 0.6455], ["O", 0.5761, 0.504, 0.8883], ["In", 0.1076, 0.3859, 0.7452], ["In", 0.9782, 0.0791, 0.7573], ["In", 0.8792, 0.3586, 0.68], ["O", 0.8498, 0.9868, 0.5276], ["O", 0.3664, 0.3736, 0.428], ["O", 0.0592, 0.9982, 0.4635], ["O", 0.5717, 0.2299, 0.8553], ["O", 0.7945, 0.2528, 0.4623], ["In", 0.1261, 0.2718, 0.835], ["O", 0.8149, 0.6901, 0.8774], ["O", 0.7847, 0.7057, 0.7935], ["In", 0.1658, 0.1486, 0.6831], ["In", 0.913, 0.552, 0.8464], ["O", 0.8057, 0.9521, 0.6504], ["O", 0.7688, 0.0029, 0.8423], ["In", 0.1331, 0.7914, 0.784], ["O", 0.9561, 0.2019, 0.8138], ["O", 0.7313, 0.7398, 0.4674], ["In", 0.408, 0.7673, 0.9073], ["O", 0.0496, 0.4379, 0.8745], ["In", 0.0333, 0.9206, 0.5389], ["In", 0.2461, 0.0423, 0.4703], ["In", 0.4061, 0.8514, 0.6855], ["O", 0.7535, 0.4427, 0.8329], ["In", 0.5669, 0.3277, 0.7381], ["In", 0.6681, 0.5724, 0.4934], ["In", 0.9992, 0.9848, 0.955], ["O", 0.2852, 0.1554, 0.8328], ["O", 0.0516, 0.7, 0.8409], ["O", 0.2814, 0.6608, 0.7989], ["In", 0.8323, 0.3364, 0.7835], ["O", 0.4179, 0.9825, 0.4518], ["O", 0.4959, 0.4501, 0.7881], ["In", 0.1414, 0.6248, 0.6803], ["O", 0.5226, 0.4509, 0.6053], ["In", 0.656, 0.5613, 0.6773], ["In", 0.6724, 0.6557, 0.9174], ["In", 0.1741, 0.6129, 0.5678], ["In", 0.8843, 0.6047, 0.743], ["O", 0.9984, 0.4986, 0.7011], ["In", 0.118, 0.7906, 0.8963], ["O", 0.5648, 0.697, 0.5295], ["O", 0.856, 0.2413, 0.5846], ["O", 0.1895, 0.2227, 0.4489], ["O", 0.6128, 0.1217, 0.4317], ["O", 0.264, 0.4185, 0.9649], ["In", 0.4148, 0.3114, 0.8267], ["O", 0.8175, 0.9734, 0.9638], ["O", 0.7445, 0.7693, 0.5866], ["O", 0.5295, 0.6901, 0.7694], ["O", 0.0934, 0.1762, 0.8897], ["O", 0.749, 0.5124, 0.9518], ["O", 0.008, 0.9319, 0.7995], ["In", 0.672, 0.8206, 0.7527], ["O", 0.375, 0.8519, 0.9745], ["O", 0.0218, 0.0238, 0.6918], ["In", 0.6479, 0.8553, 0.6366], ["O", 0.326, 0.405, 0.8734], ["O", 0.3218, 0.0268, 0.6973], ["In", 0.701, 0.3753, 0.5856], ["O", 0.9871, 0.9367, 0.8897], ["O", 0.4948, 0.4721, 0.6989], ["O", 0.0144, 0.7823, 0.9539], ["O", 0.7791, 0.5003, 0.5374], ["O", 0.1312, 0.6086, 0.9897], ["O", 0.0051, 0.7282, 0.6475], ["O", 0.2849, 0.7774, 0.4631], ["O", 0.2414, 0.559, 0.6272], ["O", 0.1198, 0.6299, 0.4285], ["In", 0.5129, 0.1337, 0.5316], ["O", 0.0208, 0.7363, 0.5537], ["In", 0.87, 0.8385, 0.8367], ["In", 0.4931, 0.6328, 0.5867], ["O", 0.7434, 0.4451, 0.7273], ["O", 0.2856, 0.9058, 0.7785], ["In", 0.3244, 0.0814, 0.763], ["O", 0.1624, 0.5077, 0.5125], ["O", 0.0342, 0.7335, 0.7327], ["O", 0.2505, 0.6511, 0.9002], ["O", 0.8789, 0.88, 0.4296], ["O", 0.5314, 0.314, 0.9488], ["O", 0.3017, 0.7136, 0.7067], ["In", 0.8942, 0.6549, 0.6012], ["In", 0.9652, 0.4848, 0.5143], ["O", 0.2477, 0.472, 0.7121], ["O", 0.9473, 0.2689, 0.7353], ["O", 0.9012, 0.3698, 0.9867], ["O", 0.4699, 0.9293, 0.6307], ["In", 0.2148, 0.5469, 0.8473], ["O", 0.1642, 0.1806, 0.7481], ["O", 0.0332, 0.1846, 0.9705], ["In", 0.9085, 0.1044, 0.8678], ["In", 0.4445, 0.1146, 0.6505], ["In", 0.9267, 0.8508, 0.6908], ["O", 0.5861, 0.8009, 0.9466], ["O", 0.9208, 0.5082, 0.4545], ["O", 0.7851, 0.4879, 0.6343]]}, "definitions": "The barrier for holes is the channel's valence edge less the insulator's, and that for electrons is the insulator's conduction edge less the channel's. By our own rule, the glass's valence edge passes over one filled level for every 20 anions, which in oxides usually puts it 0.2 to 0.7 eV under the highest, and with nitrogen can put it further. Its conduction edge passes over up to as many empty levels that are spread over fewer than ten atoms.", "notes_on_the_results": {"why_null": "Most of this design's stacks have no gap, so charge can cross their interfaces and pin the line-up. The mean barriers are left null, as are those of each stack with no gap."}, "run_times": ["r²SCAN and HSE06 on the channel's crystal in our DFT code (8 atoms): 26 s on 16 vCPUs (Intel Xeon).", "melt, quench and vibrations of the glass with PET-MAD, 6 runs (115 atoms): 1,498 to 3,510 s each on 4 vCPUs (AMD EPYC, Intel Xeon).", "r²SCAN relaxation of the glass in our DFT code, 6 runs (115 atoms): 99 to 531 s each on 16 vCPUs (AMD EPYC, Intel Xeon).", "levels of the glass in our DFT code, once with HSE06 and twice with dielectric-dependent PBE0, 6 runs (115 atoms): 359 to 813 s each on 16 vCPUs (AMD EPYC, Intel Xeon).", "melt and quench of the insulator on the channel with PET-MAD, 10 runs (234 atoms): 618 to 1,409 s each on 16 vCPUs (AMD EPYC, Intel Xeon).", "r²SCAN relaxation of the stack in our DFT code, 10 runs (234 atoms): 127 to 405 s each on 16 vCPUs (AMD EPYC, Intel Xeon)."]}